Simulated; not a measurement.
{"formula": "BaLa2In2O7", "space_group": "P4_2/mnm", "property": "Raman spectrum", "method": {"name": "harmonic modes at Γ, from force constants, Born charges and Raman tensors by perturbation theory in r²SCAN, with Placzek's formula for a powder's areas at 532 nm and 300 K, off resonance", "program": "The DFT code, with our own scripts for the modes, their symmetries and their areas", "known_error": "In our tests on 40 insulators, half of 110 measured Raman lines were met within 1.4%, and nine in ten within 7%; the line of largest area was the one that is measured strongest in 8 of 10 crystals (whose spectra we took from memory), and no efficiency was set against a measured one."}, "notes": ["Strongest means of largest area. Widths aren't calculated, and a narrow line may stand taller.", "Only a few kinds of bond are examined in naming a mode's motion, so it may also stretch others.", "The remaining notes are on the crystal's structure and ground state.", "The gap in r²SCAN is typically 20 to 30% too narrow, by our tests."], "caution": "Some of these results are doubtful; see the notes after them.", "values": {"lines_allowed_by_symmetry": 47, "strongest_line_cm-1": 63, "strongest_line_percent_of_area": 17, "strongest_line_efficiency_1e-9_per_cm_per_sr": 83, "total_efficiency_1e-9_per_cm_per_sr": 480, "lines": [{"frequency_cm-1": 45, "symmetry": "Eg", "area_percent_of_strongest": null, "kinetic_energy_and_motion": "La 60%, In 26%"}, {"frequency_cm-1": 63, "symmetry": "B1g", "area_percent_of_strongest": 100, "kinetic_energy_and_motion": "Ba 45%, O 42%"}, {"frequency_cm-1": 71, "symmetry": "Eg", "area_percent_of_strongest": "<1", "kinetic_energy_and_motion": "Ba 42%, La 29%, In 15%"}, {"frequency_cm-1": 79, "symmetry": "B2g", "area_percent_of_strongest": "<1", "kinetic_energy_and_motion": "La 64%"}, {"frequency_cm-1": 82, "symmetry": "Eg", "area_percent_of_strongest": "<1", "kinetic_energy_and_motion": "La 33%, Ba 31%, In 21%"}, {"frequency_cm-1": 92, "symmetry": "A1g", "area_percent_of_strongest": 3, "kinetic_energy_and_motion": "Ba 73%"}, {"frequency_cm-1": 97, "symmetry": "B2g", "area_percent_of_strongest": 2, "kinetic_energy_and_motion": "Ba 76%"}, {"frequency_cm-1": 102, "symmetry": "B1g", "area_percent_of_strongest": 88, "kinetic_energy_and_motion": "Ba 51%, O 36%"}, {"frequency_cm-1": 117, "symmetry": "A1g", "area_percent_of_strongest": 29, "kinetic_energy_and_motion": "La 70%, Ba 19%"}, {"frequency_cm-1": 120, "symmetry": "Eg", "area_percent_of_strongest": 2, "kinetic_energy_and_motion": "In 77%"}, {"frequency_cm-1": 124, "symmetry": "Eg", "area_percent_of_strongest": 9, "kinetic_energy_and_motion": "O 61%, La 18%"}, {"frequency_cm-1": 124, "symmetry": "B1g", "area_percent_of_strongest": 5, "kinetic_energy_and_motion": "La 72%, O 23%"}, {"frequency_cm-1": 136, "symmetry": "Eg", "area_percent_of_strongest": 16, "kinetic_energy_and_motion": "La 48%, O 22%, In 15%"}, {"frequency_cm-1": 139, "symmetry": "B2g", "area_percent_of_strongest": 2, "kinetic_energy_and_motion": "La 66%, In 20%"}, {"frequency_cm-1": 144, "symmetry": "Eg", "area_percent_of_strongest": "<1", "kinetic_energy_and_motion": "In 46%, La 35%, O 18%"}, {"frequency_cm-1": 158, "symmetry": "A1g", "area_percent_of_strongest": 3, "kinetic_energy_and_motion": "In 62%, La 19%, O 18%"}, {"frequency_cm-1": 162, "symmetry": "Eg", "area_percent_of_strongest": 20, "kinetic_energy_and_motion": "La 56%, In 38%"}, {"frequency_cm-1": 169, "symmetry": "A1g", "area_percent_of_strongest": 5, "kinetic_energy_and_motion": "La 60%, O 25%, In 15%"}, {"frequency_cm-1": 176, "symmetry": "B2g", "area_percent_of_strongest": 3, "kinetic_energy_and_motion": "In 63%, La 23%"}, {"frequency_cm-1": 197, "symmetry": "A1g", "area_percent_of_strongest": 17, "kinetic_energy_and_motion": "O 49%, In 34%, La 16%"}, {"frequency_cm-1": 198, "symmetry": "B2g", "area_percent_of_strongest": 12, "kinetic_energy_and_motion": "O 56%, In 27%, La 16%"}, {"frequency_cm-1": 200, "symmetry": "B1g", "area_percent_of_strongest": 22, "kinetic_energy_and_motion": "O 70%, In 29%"}, {"frequency_cm-1": 223, "symmetry": "Eg", "area_percent_of_strongest": "<1", "kinetic_energy_and_motion": "O 93%"}, {"frequency_cm-1": 233, "symmetry": "A1g", "area_percent_of_strongest": 30, "kinetic_energy_and_motion": "O 76%"}, {"frequency_cm-1": 237, "symmetry": "Eg", "area_percent_of_strongest": 20, "kinetic_energy_and_motion": "O 86%"}, {"frequency_cm-1": 240, "symmetry": "B2g", "area_percent_of_strongest": "<1", "kinetic_energy_and_motion": "O 73%, In 22%"}, {"frequency_cm-1": 254, "symmetry": "B2g", "area_percent_of_strongest": 18, "kinetic_energy_and_motion": "O 70%, In 28%"}, {"frequency_cm-1": 255, "symmetry": "A1g", "area_percent_of_strongest": 3, "kinetic_energy_and_motion": "O 60%, In 37%"}, {"frequency_cm-1": 260, "symmetry": "Eg", "area_percent_of_strongest": "<1", "kinetic_energy_and_motion": "O 86%"}, {"frequency_cm-1": 272, "symmetry": "Eg", "area_percent_of_strongest": 14, "kinetic_energy_and_motion": "O 98%"}, {"frequency_cm-1": 276, "symmetry": "B1g", "area_percent_of_strongest": "<1", "kinetic_energy_and_motion": "In 61%, O 30%"}, {"frequency_cm-1": 299, "symmetry": "A1g", "area_percent_of_strongest": 2, "kinetic_energy_and_motion": "O 84%"}, {"frequency_cm-1": 302, "symmetry": "B1g", "area_percent_of_strongest": 20, "kinetic_energy_and_motion": "O 99%"}, {"frequency_cm-1": 307, "symmetry": "B2g", "area_percent_of_strongest": "<1", "kinetic_energy_and_motion": "O 88%"}, {"frequency_cm-1": 321, "symmetry": "A1g", "area_percent_of_strongest": 13, "kinetic_energy_and_motion": "O 98%"}, {"frequency_cm-1": 338, "symmetry": "Eg", "area_percent_of_strongest": 69, "kinetic_energy_and_motion": "O 98%"}, {"frequency_cm-1": 355, "symmetry": "B2g", "area_percent_of_strongest": "<1", "kinetic_energy_and_motion": "O 95%"}, {"frequency_cm-1": 415, "symmetry": "A1g", "area_percent_of_strongest": 28, "kinetic_energy_and_motion": "O 98%"}, {"frequency_cm-1": 421, "symmetry": "B2g", "area_percent_of_strongest": "<1", "kinetic_energy_and_motion": "O 89%"}, {"frequency_cm-1": 429, "symmetry": "A1g", "area_percent_of_strongest": 18, "kinetic_energy_and_motion": "O 88%"}, {"frequency_cm-1": 434, "symmetry": "Eg", "area_percent_of_strongest": "<1", "kinetic_energy_and_motion": "O 100%; stretches In–O"}, {"frequency_cm-1": 450, "symmetry": "Eg", "area_percent_of_strongest": "<1", "kinetic_energy_and_motion": "O 99%"}, {"frequency_cm-1": 528, "symmetry": "Eg", "area_percent_of_strongest": "<1", "kinetic_energy_and_motion": "O 96%; stretches In–O"}, {"frequency_cm-1": 547, "symmetry": "Eg", "area_percent_of_strongest": "<1", "kinetic_energy_and_motion": "O 95%; stretches In–O"}, {"frequency_cm-1": 599, "symmetry": "B2g", "area_percent_of_strongest": "<1", "kinetic_energy_and_motion": "O 92%; stretches In–O"}, {"frequency_cm-1": 608, "symmetry": "Eg", "area_percent_of_strongest": "<1", "kinetic_energy_and_motion": "O 94%; stretches In–O"}, {"frequency_cm-1": 673, "symmetry": "Eg", "area_percent_of_strongest": "<1", "kinetic_energy_and_motion": "O 100%; stretches In–O"}], "optical_modes_by_where_symmetry_allows_them": {"Raman": "11A1g + 6B1g + 11B2g + 19Eg", "infrared": "10A2u + 20Eu", "neither Raman nor infrared": "4A1u + 6A2g + 11B1u + 4B2u"}, "mean_electronic_permittivity": 4.33}, "structure": {"cell": {"a": 5.942, "c": 20.798}, "sites": [["Ba", "4f", 0.2421, 0.2421, 0], ["La", "8j", 0.2257, 0.2257, 0.1846], ["In", "8j", 0.2424, 0.2424, 0.3989], ["O", "4e", 0, 0, 0.0914], ["O", "4e", 0, 0, 0.3679], ["O", "4g", 0.2969, 0.7031, 0], ["O", "8h", 0, 0.5, 0.1131], ["O", "8j", 0.3136, 0.3136, 0.29]], "relaxed_in": "r²SCAN", "starting_structure": "a measured one from the Crystallography Open Database"}, "ground_state": {"method": "r²SCAN", "program": "dft", "energy_above_hull_meV_per_atom": 0, "magnetic_order": "none"}, "notes_on_the_results": {"notes": ["Its lines under 50 cm⁻¹ aren't counted among the strongest, in the shares or in the efficiencies. They lie close to the laser's own line, and their areas go nearly as the inverse square of an unsure frequency. As calculated, and in percent of the strongest line above 50 cm⁻¹, the area is under 1 at 45 cm⁻¹.", "The line at 102 cm⁻¹ is 88% as strong as the strongest, so a small error could make them change places.", "In the vibration at 63 cm⁻¹, with the largest move of an atom taken as 0.1 Å, the first-order changes of length include −0.06 to +0.06 Å for La–O (2.31 to 2.71 Å long, and changing most at 2.52) and −0.12 to +0.12 Å for Ba–O (2.76 to 3.22 Å long, and changing most at 3.16).", "For the three strongest lines above 50 cm⁻¹, the sites with at least 15% of the kinetic energy are: Ba (45%) and O4 (23%) in the B1g line at 63 cm⁻¹; Ba (51%) and O3 (17%) in the B1g line at 102 cm⁻¹; O5 (54%), O4 (19%) and O2 (17%) in the Eg line at 338 cm⁻¹. An element's sites are numbered in the structure's order.", "A separate calculation of its harmonic spectrum, by frozen waves, found no imaginary mode at its own wavevectors."]}, "run_times": {"this_property": ["r²SCAN DFPT Γ-point phonons, permittivity and Born charges with their ground state (48 atoms, 16 k-points, further k-points of its own for the field's response): 3.8 min on 16 vCPUs (AMD EPYC).", "r²SCAN DFPT Raman tensors and χ⁽²⁾ with their ground state (48 atoms, 9 k-points, 50-point k-mesh for the density and further k-points of its own for the field's response): 7.2 min on 16 vCPUs (Intel Xeon).", "Together these used 2.9 vCPU-hours."]}}